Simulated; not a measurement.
{"material": "amorphous As₁₅Ge₁₀Se₆₉S₆", "family": "selector and phase-change alloys", "design": {"base": "Se", "second": "As", "second_percent": 15, "third": "Ge", "third_percent": 10, "fourth": "S", "fourth_percent": 6}, "nominal_atomic_percent": {"As": 15.0, "Ge": 10.0, "S": 6.0, "Se": 69.0}, "method": "A learned potential (a NEP) cooled 6 melts of about 100 atoms (starting temperature 1200 K) at 0.7 K/ps, under 0.3 GPa, and another, PET-MAD, annealed them. r²SCAN+rVV10 then relaxed each glass's atoms and volume at 0 K. The melts were cooled under a load, which was chosen to bring six trial glasses near their measured densities. So fast a quench leaves more disorder than a real glass has, and the composition may really crystallise or unmix. VASP then calculated the cells in r²SCAN+rVV10 at one k-point, without spin. A cell counts as relaxed if no force is over 0.15 eV/Å. A learned potential proposes how the ions follow a strain or a field, and directions in which it slides are pinned. That can leave one cell's modulus a fifth too high. The moduli are Voigt's averages, an upper bound. Neighbours are counted within 0.4 Å of the sum of their covalent radii but not across four-membered rings, and their means are over the atoms. The mean bond length averages each kind of bond's median. The formation energy is from the elements' crystals and molecules, whose runs had their own cutoff and k-meshes, with no correction. The electrons' responses are plain r²SCAN's. The spectrum is of independent electrons on a finer mesh, with the empty bands raised by HSE06's shift. Tauc's line is fitted where α is 100,000 to 400,000 per cm. The index is at 1550 nm, from that spectrum alone. The index leaves out the defects' absorption, below the Tauc gap or under 0.25 eV in r²SCAN. A nearly gapless cell's index can be a fifth from the others'.", "check_against_measurements": {"summary": "Against measurements on chalcogenide films and glasses, this method's mean error, and its root-mean-square error in a change, were: density 3% low and 4% (32 cases, and 1 with no value); Young's modulus 14% low and 20% (32 cases); index 7% high and 11% (18 cases); dielectric constant κ 4% high and 24% (8 cases, and 2 with no value); Tauc gap 22% low and 29% (27 cases). Over amorphous materials of all sorts, they were 1% high and 2% for 50 bond lengths, and 1% high and 13% for 53 coordination numbers. Between like materials the Tauc gap did no better than predicting no change. There were too few cases to judge dielectric constant κ. No formation energy or thermal conductivity was compared.", "properties": {"density": {"bar": "met", "least_change_taken_as_resolved": "10%"}, "Young's modulus": {"bar": "missed, with an error in a change of 20%, against a bar of 13% and 44% for predicting no change", "least_change_taken_as_resolved": "22%"}, "refractive index": {"bar": "missed, with an error in a change of 11%, against a bar of 3.5% and 22% for predicting no change", "least_change_taken_as_resolved": "13%"}, "mean bond length": {"bar": "missed, with an error in a change of 2.7% among films, against a bar of 2% and 22% for predicting no change", "least_change_taken_as_resolved": "4%"}, "mean coordination number": {"bar": "missed, with an error in a change of 13% (15% among films), against a bar of 10% and 69% for predicting no change", "least_change_taken_as_resolved": "17%"}}, "failed": {"Tauc gap, between like materials": "an error in a change of 29%, against a bar of 9% and 24% for predicting no change"}}, "remarks": ["Tauc's line is fitted to the cells' mean r²SCAN spectrum of independent electrons, raised by that much, where α is 100,000 to 400,000 cm⁻¹."], "density_g_per_cm3": {"mean": 4.148, "standard_error": 0.018, "cells": 6}, "youngs_modulus_gpa": {"mean": 13.74, "standard_error": 0.807, "cells": 5}, "refractive_index": {"mean": 2.546, "standard_error": 0.03, "cells": 4}, "static_dielectric_constant": {"mean": 8.47, "standard_error": 0.527, "cells": 4}, "tauc_gap_ev": {"mean": 1.776, "standard_error": 0.038, "cells": 4}, "mean_coordination": {"mean": 2.35, "standard_error": 0.0, "cells": 6}, "mean_bond_length_angstrom": {"mean": 2.376, "standard_error": 0.002, "cells": 6}, "formation_energy_ev_per_atom": {"mean": -0.06, "standard_error": 0.002, "cells": 6}, "reuss_lower_bound_on_youngs_modulus_gpa": 12.095, "neighbours": {"As": {"As": {"number": 0.022, "median_distance_angstrom": 2.511}, "S": {"number": 0.233, "median_distance_angstrom": 2.284}, "Se": {"number": 2.744, "median_distance_angstrom": 2.428}}, "Ge": {"S": {"number": 0.567, "median_distance_angstrom": 2.244}, "Se": {"number": 3.433, "median_distance_angstrom": 2.376}}, "S": {"As": {"number": 0.583, "median_distance_angstrom": 2.284}, "Ge": {"number": 0.944, "median_distance_angstrom": 2.244}, "S": {"number": 0.056, "median_distance_angstrom": 2.005}, "Se": {"number": 0.389, "median_distance_angstrom": 2.207}}, "Se": {"As": {"number": 0.597, "median_distance_angstrom": 2.428}, "Ge": {"number": 0.498, "median_distance_angstrom": 2.376}, "S": {"number": 0.034, "median_distance_angstrom": 2.207}, "Se": {"number": 0.874, "median_distance_angstrom": 2.354}}}, "spectrum": {"note": "Near and below the gap it includes the defect states that so fast a quench leaves.", "photon_energy_ev": [0.8, 1.3, 1.8, 2.3, 2.8, 3.3, 3.8, 4.3, 4.8], "epsilon_2": [0.0, 0.006, 0.089, 1.266, 4.027, 6.07, 7.185, 7.637, 7.456]}, "notes_on_the_results": {"remarks": ["Cell 1 gave no elastic constants. They came out unstable, which this method's noise can cause.", "HSE06's highest filled and lowest empty levels at Γ, which may be a defect's, lie 1.92, 1.41, 2.04, 1.83 eV apart in the cells. It puts the six levels on each side of the gap 0.61 eV further apart, on average, than r²SCAN does.", "The cells' own indices are 2.569, 2.618, 2.488, 2.507, and those cells' mean density is 4.148 g/cm³."]}, "run_times": ["melt and quench on a learned NEP in LAMMPS, and an anneal on PET-MAD-S 1.6, 6 runs (97 to 103 atoms): 954 to 1,447 s each on 4 vCPUs (AMD EPYC).", "r²SCAN+rVV10 relaxation in VASP, 6 runs (97 to 103 atoms): 759 to 1,291 s each on 16 vCPUs (AMD EPYC, Intel Xeon).", "r²SCAN response to a field in VASP, 4 runs (97 to 103 atoms): 955 to 3,091 s each on 16 vCPUs (AMD EPYC, Intel Xeon).", "r²SCAN+rVV10 force constants in VASP, 4 runs (97 to 103 atoms): 442 to 814 s each on 16 vCPUs (AMD EPYC).", "r²SCAN+rVV10 elastic constants in VASP, with no result: 1,073 s on 16 vCPUs (AMD EPYC).", "HSE06 levels in VASP, 4 runs (97 to 103 atoms): 164 to 250 s each on 16 vCPUs (AMD EPYC).", "r²SCAN optical spectrum in VASP, 4 runs (97 to 103 atoms): 515 to 893 s each on 16 vCPUs (AMD EPYC, Intel Xeon).", "r²SCAN+rVV10 elastic constants in VASP, 5 runs (97 to 103 atoms): 968 to 1,374 s each on 16 vCPUs (AMD EPYC, Intel Xeon)."]}